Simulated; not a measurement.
{"formula": "C8H16N6O6S2", "space_group": "P-1", "property": "spin–orbit splittings at the band edges", "method": {"name": "r²SCAN with spin–orbit coupling", "program": "dft", "known_error": "In our tests on 11 semiconductors with no atom heavier than tellurium, r²SCAN's split-off energies were typically 5% under the measured ones (in Carrier and Wei, arXiv:cond-mat/0403409), while its gaps are usually too narrow, and its spin splittings have had only one test against measurement (Sakano et al., arXiv:1205.3005)."}, "notes": ["The bands, and so the gap, were made self-consistent with spin–orbit coupling, with no atom moved.", "The crystal has an inversion, which with time reversal keeps every level twofold, so no band's spins are split.", "Coordinates of k are in the reciprocal axes of the conventional cell.", "The remaining notes are on the crystal's structure and ground state.", "In a crystal of molecules, the gap in r²SCAN+rVV10 was typically 35 to 45% narrower than by G₀W₀ in our tests."], "structure": {"cell": {"a": 6.752, "b": 6.916, "c": 7.837, "alpha": 84.89, "beta": 71.75, "gamma": 85.64}, "sites": [["C", "2i", 0.0655, 0.1056, 0.1111], ["C", "2i", 0.1306, 0.851, 0.9096], ["C", "2i", 0.1969, 0.9573, 0.0216], ["C", "2i", 0.408, 0.3098, 0.6667], ["H", "2i", 0.0999, 0.3909, 0.7817], ["H", "2i", 0.152, 0.2708, 0.5895], ["H", "2i", 0.2313, 0.734, 0.8407], ["H", "2i", 0.3, 0.7676, 0.4975], ["H", "2i", 0.3493, 0.9258, 0.0382], ["H", "2i", 0.3673, 0.4147, 0.9115], ["H", "2i", 0.3752, 0.603, 0.2251], ["H", "2i", 0.4906, 0.2033, 0.4207], ["O", "2i", 0.0052, 0.7475, 0.5784], ["O", "2i", 0.1667, 0.4472, 0.1474], ["O", "2i", 0.3558, 0.1695, 0.2492], ["N", "2i", 0.2046, 0.3114, 0.6883], ["N", "2i", 0.4557, 0.7579, 0.4804], ["N", "2i", 0.473, 0.3734, 0.795], ["S", "2i", 0.1527, 0.2525, 0.2442]], "relaxed_in": "r²SCAN+rVV10", "starting_structure": "a measured one from the Crystallography Open Database"}, "values": {"r²SCAN_gap_without_the_coupling_eV": 4.4, "r²SCAN_gap_with_the_coupling_eV": 4.4, "valence_top_at": "zone-boundary point k = (0.5, 0.5, 0)", "conduction_bottom_at": "zone-boundary point k = (0.5, 0, 0)", "valence_spin_splitting_meV": 0, "valence_spin_splitting_coefficient_α_eV_Å": 0, "conduction_spin_splitting_meV": 0, "conduction_spin_splitting_coefficient_α_eV_Å": 0}, "ground_state": {"method": "r²SCAN+rVV10", "program": "dft", "energy_above_hull_meV_per_atom": 109, "magnetic_order": "none"}, "notes_on_the_results": {"notes": ["Without the coupling, neither edge is a threefold level that lies clear of the other bands, so no split-off energy is given."]}, "run_times": {"this_property": ["r²SCAN single point, 2 runs (38 atoms): 8 s (120 k-points) and 11 s (36 k-points) on 16 vCPUs.", "r²SCAN single point with band energies, 3 runs (38 atoms, 36 k-points): from 5 s (bands at 15 k-points) to 10 s (bands at 44 k-points) on 16 vCPUs, summing to 25 s.", "r²SCAN+SOC single point with band energies (38 atoms, 36 k-points, with a search for the band edges over many further k-points): 24 s on 16 vCPUs (AMD EPYC).", "Together these used 18 vCPU-minutes."]}}